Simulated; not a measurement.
{"formula": "Ca2EuTaO6", "space_group": "Pc", "property": "magnetic ground state among collinear orders", "method": {"name": "r²SCAN", "program": "dft", "known_error": "On compounds whose moments are Eu's in our tests, it told rightly whether a magnet has a net moment or is an antiferromagnet in 40 of 65, gave a net moment to 25 of the 51 antiferromagnets, and gave moments to all 6 that have no magnetic order. Its competing phases and elements may have used any of our builds. Put on one zero, their energies agreed within 0.13 meV per atom in nine of ten, but about one magnetic run in fifty ended in another state."}, "notes": ["The moments are spins alone, and a site's is that within a sphere whose radius is about 0.4 of its atom's shortest bond.", "A label such as O1 counts that element's sites, in the structure's order.", "The values with spin–orbit coupling rest on a further run, with no atom moved and the spins started along c. All the others leave it out.", "r²SCAN puts Eu's filled 4f levels too high, which narrows the gap of a compound of divalent Eu or closes it, and its volume can be 5% too small. It also binds trivalent Eu too weakly, by about 0.6 eV for each Eu atom beyond its usual error, in our test against measurement.", "Beside the open 4f shell of trivalent Ce, Eu or Yb, the gap in r²SCAN usually opens at the 4f levels, and was 4 to 8 times too narrow in our tests on five oxides."], "caution": "Some of these results are doubtful; see the notes after them.", "structure": {"cell": {"a": 5.584, "b": 5.866, "c": 9.789, "beta": 124.24}, "sites": [["Ca", "2a", 0, 0.1968, 0], ["Ca", "2a", 0.2291, 0.2463, 0.7461], ["Eu", "2a", 0.4505, 0.3131, 0.485], ["Ta", "2a", 0.73, 0.2432, 0.2486], ["O", "2a", 0.0839, 0.0684, 0.3117], ["O", "2a", 0.3921, 0.4222, 0.2016], ["O", "2a", 0.499, 0.044, 0.6752], ["O", "2a", 0.6236, 0.3107, 0.022], ["O", "2a", 0.8306, 0.186, 0.4781], ["O", "2a", 0.9903, 0.4811, 0.8279]], "relaxed_in": "r²SCAN", "starting_structure": "a guess, made by putting other elements into another crystal's structure, and relaxing or resizing it with learned potentials"}, "values": {"magnetic_order": "ferromagnetic", "kind_of_order_is_decided_in_this_method": false, "net_moment_μB_per_formula_unit": 6.0, "magnetisation_T": 0.53, "site_moments_μB": {"Eu": 5.95, "O1": -0.04, "O4": -0.03}, "with_spin_orbit": {"sizes_of_spin_moments_μB": {"Eu": 5.92}, "net_spin_moment_μB_per_formula_unit": 5.98}, "without_it_on_the_same_k_points": {"sizes_of_spin_moments_μB": {"Eu": 5.95}, "net_spin_moment_μB_per_formula_unit": 6.0}, "list_of_orders": [{"order": "parallel spins", "energy_meV_per_magnetic_atom": 0}, {"order": "spins opposed in none of the Eu–Eu pairs at 5.36 Å, none at 5.58 Å and all at 5.87 Å", "energy_meV_per_magnetic_atom": 0.5}, {"order": "spins opposed in all of the Eu–Eu pairs at 5.36 Å, all at 5.58 Å and none at 5.87 Å", "energy_meV_per_magnetic_atom": 1.0}, {"order": "spins opposed in half of the Eu–Eu pairs at 5.36 Å, none at 5.58 Å and none at 5.87 Å", "energy_meV_per_magnetic_atom": 1.1}]}, "ground_state": {"method": "r²SCAN", "program": "dft", "energy_above_hull_meV_per_atom": 14}, "notes_on_the_results": {"notes": ["By their coarse meshes of k-points, the list's energies can be several meV off.", "Its Eu has a moment of about 6 μB, which marks it as trivalent, or nearly so. The real trivalent ion has no moment in its ground state, since its orbital moment, which is left out here, cancels its spin. r²SCAN also puts its one empty majority-spin 4f level at or just above the Fermi level, which closes any real gap or makes it far too narrow.", "The magnetic order is undecided, since the lowest states are too close to rank with confidence. One of them has opposed spins and no net moment, and the values are for another. The pairs that O bridges at over 140° are Eu–O–Eu at 5.36 Å (157°).", "This is the lowest state found from 12 collinear starts. The list's distances and energies, per Eu, are from rougher runs with fewer k-points, on the structure relaxed from parallel spins. With the full k-points, and relaxed only where that promised a gain, the best other state lies 0.5 meV per Eu higher. In the rougher runs, an opposed order at +1.5 meV per Eu has a gap in r²SCAN that is 0.10 eV wider than parallel spins'. The list leaves out further states, from +1.2 up."]}}